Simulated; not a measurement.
{"formula": "BaIrAl2", "space_group": "Cmcm", "property": "relaxed structure and formation energy", "method": {"name": "r²SCAN", "program": "dft", "known_error": "On alloys and other crystals with few anions or none in our tests, it missed measured formation enthalpies by 0.05 eV per atom and volumes by 1.5% on average. Its competing phases and elements may have used any of our builds. Put on one zero, their energies agreed within 0.13 meV per atom in nine of ten, but about one magnetic run in fifty ended in another state."}, "notes": ["A learned potential took the relaxation's first steps, and DFT finished it. No distortion of lower symmetry was looked for, except any that an order of spins or orbitals brings, so the crystal may be unstable against one.", "The values with spin–orbit coupling rest on a further run, with no atom moved. All the others leave it out.", "The hull is built from a list of measured and predicted phases of these elements, in the same method. Most of those were relaxed by a learned potential and then loosely by DFT, which in a few left the potential's cell as it was.", "In our tests the cohesive energies of 22 transition metals missed by 0.4 eV per atom on average, and a compound carries its elements' errors in proportion.", "The states at the Fermi level are averaged over about 0.1 eV.", "The formation energy is relative to bcc Ba, fcc Ir and fcc Al.", "Our list of phases has no other structure of this formula, so none was compared."], "structure": {"cell": {"a": 4.276, "b": 12.299, "c": 7.306}, "sites": [["Ba", "4c", 0, 0.043, 0.25], ["Ir", "4c", 0, 0.7827, 0.25], ["Al", "8f", 0, 0.3054, 0.0642]], "relaxed_in": "r²SCAN", "before_relaxation": {"source": "a calculated one from the Alexandria database", "space_group": "Cmcm", "cell": {"a": 4.297, "b": 12.364, "c": 7.325}, "sites": [["Ba", "4c", 0, 0.0451, 0.25], ["Ir", "4c", 0, 0.7831, 0.25], ["Al", "8f", 0, 0.3076, 0.0632]]}}, "values": {"formation_energy_eV_per_atom": -0.686, "energy_above_hull_meV_per_atom": 0, "cohesive_energy_eV_per_atom": 4.77, "band_gap_eV": 0.0, "states_at_fermi_level_per_eV_per_atom": 0.4, "unenhanced_sommerfeld_coefficient_mJ_per_K2_per_mol_of_atoms": 0.95, "density_g_per_cm3": 6.63, "volume_Å3_per_atom": 24.02, "magnetic_order": "none", "formation_energy_with_spin_orbit_eV_per_atom": -0.678, "band_gap_with_spin_orbit_eV": 0.0, "states_at_fermi_level_with_spin_orbit_per_eV_per_atom": 0.43, "dimensions_of_bonding": 3, "is_polar": false, "nearest_neighbours_Å": {"Ir–Al": 2.54, "Ba–Ir": 3.2}, "neighbours": {"Ba": "3 Ir (1 at 3.20 and 2 at 3.64 Å), 10 Al (2 at 3.50, 4 at 3.65 and 4 at 3.87 Å) and 2 Ba at 3.80 Å", "Ir": "6 Al (2 at 2.54 and 4 at 2.55 Å) and 3 Ba (1 at 3.20 and 2 at 3.64 Å)", "Al": "3 Ir (1 at 2.54 and 2 at 2.55 Å), 3 Al (2 at 2.70 and 1 at 2.71 Å) and 5 Ba (1 at 3.50, 2 at 3.65 and 2 at 3.87 Å)"}, "lowest_mixture_of_other_formulas": [{"formula": "BaIr2Al5", "space_group": "Immm", "share_of_atoms": 0.5, "formation_energy_eV_per_atom": -0.744, "structure_is_from": "Alexandria"}, {"formula": "BaIr2Al3", "space_group": "Cmcm", "share_of_atoms": 0.375, "formation_energy_eV_per_atom": -0.801, "structure_is_from": "Alexandria"}, {"formula": "Ba", "share_of_atoms": 0.125}], "energy_above_that_mixture_meV_per_atom": -14}, "notes_on_the_results": {"notes": ["The relaxed crystal is itself among the listed phases, one built by analogy with a form of BaIrIn₂.", "No lower state came from starting with parallel or opposed spins."]}, "run_times": {"relaxation_and_ground_state": ["The learned potential PET-MAD, first guess at the structure, which DFT may not use (8 atoms): 14 s on 4 vCPUs (AMD EPYC).", "r²SCAN single point, 7 runs (8 atoms): from 9 s (162 k-points, light settings) to 18 s (162 k-points, spin-polarised, light settings) on 4 vCPUs (AMD EPYC), summing to 98 s.", "r²SCAN single point, 4 runs (16 atoms, 96 k-points, spin-polarised, light settings): 8 to 15 s each on 16 vCPUs (AMD EPYC), summing to 41 s.", "r²SCAN relaxation, 2 runs (8 atoms, 5 steps): 8 s (225 k-points) and 13 s (480 k-points) on 16 vCPUs (AMD EPYC).", "r²SCAN single point with band energies (8 atoms, 240 k-points, bands at 208 k-points): 8 s on 16 vCPUs (AMD EPYC).", "r²SCAN single point with density of states (8 atoms, 96 k-points, 768-point k-mesh for the density of states): 17 s on 4 vCPUs (AMD EPYC).", "r²SCAN+SOC single point with density of states (8 atoms, 96 k-points, 768-point k-mesh for the density of states): 18 s on 16 vCPUs (AMD EPYC).", "Together these used 32 vCPU-minutes."]}}